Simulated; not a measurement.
{"formula": "AgGaTe2", "space_group": "P2_1/c", "property": "Bader charges", "method": {"name": "r²SCAN+rVV10, with Bader's analysis of the density", "program": "our DFT code", "known_error": "In our tests on over 100 crystals, our DFT code's and VASP's mean charges of an element differed by 0.01 e in the median, and by about 0.3 e at most, in perchlorates, where our DFT code's match a calculation with all the electrons."}, "notes": ["A Bader charge is not an oxidation state: in a salt it's usually smaller, and in an alloy it also counts how the atoms share the space.", "Our own script averages the atoms' charges, and gives any maximum of the density on a bond between two like atoms of a non-metal or metalloid to those atoms.", "The values leave out spin–orbit coupling.", "The remaining notes are on the crystal's structure and ground state.", "r²SCAN+rVV10 puts Cu's and Ag's filled d levels too high, so such a compound's gap is typically 0.6 to 1.1 eV too narrow, and can close."], "structure": {"cell": {"a": 8.365, "b": 8.196, "c": 7.517, "beta": 114.28}, "sites": [["Ag", "4e", 0.1181, 0.1088, 0.4298], ["Ga", "4e", 0.336, 0.6303, 0.5051], ["Te", "4e", 0.1596, 0.6601, 0.7262], ["Te", "4e", 0.3204, 0.1494, 0.8279]], "relaxed_in": "r²SCAN+rVV10", "starting_structure": "a calculated one from the Open Quantum Materials Database"}, "values": {"mean_charges_e": {"Ag": 0.17, "Ga": 0.7, "Te": -0.43}, "mean_basin_volumes_Å3": {"Ag": 22.8, "Ga": 18.4, "Te": 37.9}}, "ground_state": {"method": "r²SCAN+rVV10", "program": "our DFT code", "energy_above_hull_meV_per_atom": 44, "magnetic_order": "none"}, "notes_on_the_results": {"notes": ["The remaining notes are on the crystal's structure and ground state.", "The crystal lies 44 meV per atom above another structure of this formula, a measured one (COD 1509354) in space group I-42d."]}, "run_times": {"this_property": ["Our DFT code, r²SCAN+rVV10 single point with Bader charges (16 atoms, 90 k-points): 22 s on 16 vCPUs (AMD EPYC)."]}}